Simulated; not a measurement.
{"material": "amorphous Si₀.₉Y₀.₁O₁.₉₅ on Ge", "family": "amorphous insulators on silicon, germanium and other cubic channels", "design": {"channel": "Ge", "host": "Si", "guest": "Y", "share": 0.1, "nitrogen": 0}, "what": "one cell of amorphous Si₀.₉Y₀.₁O₁.₉₅", "formula": "Y4O76Si35", "method": "Quenched from the melt with the learned potential PET-MAD, which also gave the vibrations, and relaxed with its cell in r²SCAN (our DFT code). The gap with vibrations is from one snapshot, so its difference from the gap at rest is noisy. A gap is at Γ. It passes over one filled level for every 20 anions, and up to as many empty ones that are spread over fewer than ten atoms. The optical permittivity is from r²SCAN in VASP.", "check_against_measurements": {"summary": "This method failed its check, against internal photoemission from one group on 12 channels and photoemission from seven groups on silicon. Between channels, a change in the insulator's conduction edge over the channel's valence edge was 0.68 eV off (root mean square), where 0.5 was allowed and predicting no change gives 0.70. A change of insulator was 0.69 eV off for electrons, against 0.64, and 0.87 for holes, against 0.92. Without silica, both were about twice as far off as predicting no change. Against internal photoemission, the conduction edges of insulators other than silica lay 0.5 eV too low on silicon, on average, and 0.5 eV too high on germanium. Barriers for holes were 0.7 eV too high on average, and Al₂O₃'s and HfO₂'s on silicon 0.9 to 2.3 eV too high. Nine of the alloy channels weren't compared, SiGe among them. The channel's gap, which the barrier for electrons subtracts, is unchecked, as are the density, the permittivity and the bonds.", "properties": {}}, "caveats": ["By our own rule, a cell is partly crystallised if its cations' strongest Bragg peak is over half a perfect crystal's. Glassy ones have 0.15 to 0.4 of it, and some lie between.", "The hybrid's gaps of these glasses can miss those of real films by about 2 eV either way. Silica's is 9.9 eV against a measured 8.9 (Afanas'ev and Stesmans, 2000)."], "quench_ps": 13.8, "partly_crystallised": false, "density_g_cm3": 2.587, "optical_permittivity_zz": 2.342, "gap_ev": {"r2scan": 5.519, "hse06": 6.617, "dielectric_dependent_pbe0": 9.175, "dielectric_dependent_pbe0_with_vibrations": 8.866}, "cations": {"Si": {"anions_around": 4.0, "median_bond_angstrom": 1.618}, "Y": {"anions_around": 7.0, "median_bond_angstrom": 2.378}}, "largest_force_left_ev_angstrom": 0.031, "structure_from_learned_potential": {"lattice_angstrom": [[11.855, 0.0, 0.0], [0.0, 11.855, 0.0], [0.0, 0.0, 11.855]], "sites_fractional": [["O", 0.1803, 0.8233, 0.5208], ["Si", 0.2383, 0.0245, 0.7788], ["O", 0.5485, 0.2609, 0.9866], ["O", 0.1045, 0.0506, 0.773], ["Si", 0.0675, 0.4257, 0.8151], ["O", 0.1175, 0.5201, 0.8936], ["Y", 0.2042, 0.5908, 0.0311], ["O", 0.7383, 0.7124, 0.5087], ["Si", 0.8837, 0.2628, 0.8998], ["O", 0.7641, 0.5584, 0.9188], ["O", 0.3846, 0.8139, 0.0139], ["Si", 0.7609, 0.5414, 0.0555], ["O", 0.2951, 0.249, 0.4507], ["Si", 0.6934, 0.9414, 0.0159], ["O", 0.935, 0.2255, 0.0241], ["O", 0.7452, 0.9729, 0.894], ["Si", 0.0239, 0.6851, 0.2556], ["Si", 0.617, 0.3136, 0.8775], ["O", 0.4918, 0.2471, 0.5658], ["Y", 0.202, 0.4974, 0.3001], ["O", 0.2056, 0.6092, 0.46], ["O", 0.5847, 0.2386, 0.768], ["O", 0.5964, 0.8498, 0.0003], ["O", 0.648, 0.48, 0.0945], ["O", 0.7408, 0.9132, 0.6754], ["Si", 0.9834, 0.0403, 0.8323], ["O", 0.4263, 0.6888, 0.5407], ["O", 0.0923, 0.408, 0.4111], ["Si", 0.1793, 0.1729, 0.4779], ["O", 0.6181, 0.0771, 0.6088], ["O", 0.8621, 0.5388, 0.5663], ["Si", 0.6987, 0.8051, 0.4169], ["O", 0.0448, 0.6716, 0.596], ["O", 0.9609, 0.5616, 0.2654], ["O", 0.3644, 0.3209, 0.2204], ["O", 0.231, 0.9451, 0.1081], ["O", 0.5635, 0.4383, 0.8647], ["Si", 0.813, 0.7781, 0.173], ["Y", 0.3198, 0.5684, 0.6098], ["O", 0.0527, 0.4701, 0.683], ["O", 0.5224, 0.5702, 0.3253], ["Si", 0.4393, 0.6507, 0.247], ["Si", 0.5046, 0.7535, 0.0194], ["O", 0.2661, 0.1158, 0.249], ["Si", 0.0245, 0.1256, 0.0537], ["Si", 0.0046, 0.3115, 0.3798], ["O", 0.7258, 0.9311, 0.4601], ["O", 0.6381, 0.5148, 0.5117], ["O", 0.8743, 0.4681, 0.0867], ["O", 0.9477, 0.373, 0.8549], ["O", 0.5244, 0.6549, 0.9266], ["Si", 0.9681, 0.5724, 0.6483], ["O", 0.5831, 0.3663, 0.3565], ["O", 0.1484, 0.6592, 0.2092], ["Si", 0.7866, 0.6338, 0.8101], ["Si", 0.2228, 0.2559, 0.7086], ["O", 0.2776, 0.9482, 0.673], ["O", 0.5645, 0.8017, 0.4034], ["O", 0.0779, 0.1938, 0.3908], ["O", 0.1617, 0.1544, 0.0425], ["Si", 0.4367, 0.7827, 0.4444], ["Si", 0.4658, 0.5384, 0.8786], ["O", 0.4412, 0.1318, 0.1232], ["Si", 0.3812, 0.3143, 0.5333], ["Si", 0.1154, 0.7095, 0.4851], ["O", 0.1805, 0.7627, 0.9768], ["O", 0.1551, 0.3195, 0.8045], ["O", 0.3824, 0.9021, 0.4817], ["O", 0.3998, 0.5605, 0.7647], ["O", 0.6231, 0.2415, 0.1861], ["O", 0.9141, 0.6176, 0.7649], ["O", 0.3536, 0.5581, 0.1936], ["O", 0.4819, 0.1675, 0.3342], ["Si", 0.7919, 0.2163, 0.4961], ["Si", 0.1852, 0.0659, 0.1498], ["O", 0.2115, 0.0416, 0.4804], ["O", 0.5157, 0.701, 0.1467], ["O", 0.3101, 0.35, 0.6466], ["O", 0.9958, 0.0235, 0.967], ["O", 0.8286, 0.0962, 0.5523], ["Si", 0.2597, 0.8686, 0.996], ["O", 0.8957, 0.2939, 0.4627], ["Si", 0.5671, 0.1659, 0.0852], ["Si", 0.7294, 0.0028, 0.5746], ["O", 0.7029, 0.6029, 0.7045], ["Si", 0.7967, 0.8922, 0.7969], ["O", 0.9516, 0.336, 0.2547], ["Si", 0.7349, 0.592, 0.5716], ["O", 0.381, 0.4975, 0.9795], ["O", 0.7741, 0.7662, 0.8395], ["O", 0.7501, 0.2956, 0.9031], ["O", 0.1449, 0.2136, 0.6044], ["Si", 0.2619, 0.9298, 0.5391], ["O", 0.2946, 0.1509, 0.76], ["O", 0.1035, 0.4526, 0.1402], ["Si", 0.3823, 0.1874, 0.2368], ["O", 0.7081, 0.1867, 0.3889], ["O", 0.7106, 0.2784, 0.5889], ["O", 0.7675, 0.668, 0.1085], ["O", 0.0467, 0.0678, 0.1788], ["Y", 0.4806, 0.4257, 0.1181], ["O", 0.4208, 0.4418, 0.4852], ["O", 0.783, 0.8934, 0.1056], ["Si", 0.5451, 0.4781, 0.4217], ["O", 0.9489, 0.7709, 0.1815], ["O", 0.0303, 0.735, 0.3831], ["Si", 0.9721, 0.4513, 0.1804], ["O", 0.9087, 0.1558, 0.8155], ["O", 0.9267, 0.9284, 0.7806], ["O", 0.2714, 0.9601, 0.8924], ["Si", 0.6012, 0.2353, 0.3218], ["O", 0.3764, 0.7403, 0.3264], ["O", 0.7585, 0.7831, 0.298], ["Si", 0.602, 0.2094, 0.6371], ["O", 0.6445, 0.0614, 0.0579]]}, "structure_after_r2scan": {"lattice_angstrom": [[11.66, 0.173, -0.082], [0.173, 11.777, 0.12], [-0.082, 0.12, 11.943]], "sites_fractional": [["O", 0.1711, 0.819, 0.5335], ["Si", 0.2436, 0.018, 0.7805], ["O", 0.5643, 0.2726, 0.9854], ["O", 0.1065, 0.0424, 0.7728], ["Si", 0.0813, 0.432, 0.8166], ["O", 0.1237, 0.5247, 0.8984], ["Y", 0.2013, 0.6116, 0.0309], ["O", 0.7394, 0.7006, 0.4987], ["Si", 0.8934, 0.2697, 0.8948], ["O", 0.7596, 0.5535, 0.9169], ["O", 0.354, 0.7723, 0.0119], ["Si", 0.7514, 0.5393, 0.0532], ["O", 0.3034, 0.2334, 0.4574], ["Si", 0.6627, 0.9398, 0.003], ["O", 0.9449, 0.2343, 0.0209], ["O", 0.7201, 0.9724, 0.8844], ["Si", 0.0184, 0.6934, 0.2511], ["Si", 0.6226, 0.3174, 0.8698], ["O", 0.5061, 0.2427, 0.5649], ["Y", 0.2073, 0.4962, 0.2986], ["O", 0.1986, 0.6108, 0.4599], ["O", 0.5907, 0.2304, 0.771], ["O", 0.5587, 0.8566, 0.9829], ["O", 0.6363, 0.4786, 0.0896], ["O", 0.7581, 0.8978, 0.6722], ["Si", 0.9881, 0.0391, 0.8398], ["O", 0.4292, 0.6736, 0.5307], ["O", 0.0985, 0.4085, 0.4123], ["Si", 0.1806, 0.1698, 0.4852], ["O", 0.6312, 0.068, 0.6147], ["O", 0.8584, 0.5233, 0.5758], ["Si", 0.6977, 0.8016, 0.4126], ["O", 0.0214, 0.6751, 0.5823], ["O", 0.9559, 0.5702, 0.2655], ["O", 0.3446, 0.3443, 0.2529], ["O", 0.2477, 0.9479, 0.1121], ["O", 0.5602, 0.4392, 0.8445], ["Si", 0.7985, 0.7772, 0.1652], ["Y", 0.3181, 0.5595, 0.6038], ["O", 0.0691, 0.4818, 0.6851], ["O", 0.5229, 0.5708, 0.3236], ["Si", 0.4399, 0.6532, 0.2416], ["Si", 0.4911, 0.7448, 0.0147], ["O", 0.2809, 0.1175, 0.2526], ["Si", 0.0372, 0.1335, 0.0551], ["Si", 0.0086, 0.3142, 0.3839], ["O", 0.7306, 0.9243, 0.4595], ["O", 0.6353, 0.5056, 0.5153], ["O", 0.8688, 0.4685, 0.0909], ["O", 0.9596, 0.3766, 0.8466], ["O", 0.5224, 0.6484, 0.9252], ["Si", 0.9655, 0.5717, 0.6486], ["O", 0.5962, 0.3682, 0.3465], ["O", 0.1444, 0.6652, 0.2055], ["Si", 0.7827, 0.6326, 0.8102], ["Si", 0.2308, 0.2554, 0.7087], ["O", 0.2837, 0.937, 0.68], ["O", 0.5611, 0.8042, 0.4021], ["O", 0.0838, 0.1939, 0.3912], ["O", 0.1763, 0.1608, 0.0458], ["Si", 0.4338, 0.7752, 0.4406], ["Si", 0.46, 0.537, 0.8725], ["O", 0.4375, 0.1999, 0.1261], ["Si", 0.3896, 0.3063, 0.5316], ["Si", 0.1054, 0.7124, 0.4825], ["O", 0.1456, 0.7852, 0.9817], ["O", 0.1723, 0.3241, 0.8063], ["O", 0.3753, 0.8914, 0.4846], ["O", 0.3855, 0.5703, 0.7641], ["O", 0.6476, 0.2245, 0.1886], ["O", 0.9122, 0.616, 0.7648], ["O", 0.3542, 0.5654, 0.1832], ["O", 0.4914, 0.1773, 0.3343], ["Si", 0.8054, 0.2091, 0.5044], ["Si", 0.1998, 0.07, 0.1534], ["O", 0.204, 0.036, 0.4931], ["O", 0.5178, 0.709, 0.1456], ["O", 0.3204, 0.3449, 0.644], ["O", 0.0112, 0.0295, 0.9729], ["O", 0.8438, 0.0832, 0.5542], ["Si", 0.2471, 0.8693, 0.9993], ["O", 0.9049, 0.2918, 0.4718], ["Si", 0.5693, 0.1788, 0.0861], ["Si", 0.7422, 0.9919, 0.5739], ["O", 0.6981, 0.609, 0.7024], ["Si", 0.7931, 0.8891, 0.8027], ["O", 0.9479, 0.3429, 0.2625], ["Si", 0.7313, 0.5853, 0.5725], ["O", 0.379, 0.4914, 0.9732], ["O", 0.7704, 0.7632, 0.8485], ["O", 0.7588, 0.3067, 0.8936], ["O", 0.1462, 0.2188, 0.6074], ["Si", 0.2579, 0.9208, 0.5481], ["O", 0.2998, 0.1432, 0.7586], ["O", 0.1019, 0.4564, 0.1459], ["Si", 0.3796, 0.2109, 0.2526], ["O", 0.7193, 0.1836, 0.3979], ["O", 0.7258, 0.2681, 0.5999], ["O", 0.755, 0.6662, 0.1039], ["O", 0.0597, 0.0747, 0.1804], ["Y", 0.4688, 0.419, 0.1149], ["O", 0.4227, 0.4324, 0.476], ["O", 0.7546, 0.8889, 0.0933], ["Si", 0.5478, 0.4739, 0.4174], ["O", 0.937, 0.7758, 0.1722], ["O", 0.0287, 0.7493, 0.3741], ["Si", 0.9692, 0.4572, 0.1854], ["O", 0.9136, 0.1576, 0.8176], ["O", 0.9242, 0.9267, 0.8045], ["O", 0.2801, 0.9574, 0.8976], ["Si", 0.6168, 0.2344, 0.3209], ["O", 0.3728, 0.7405, 0.321], ["O", 0.7507, 0.7837, 0.2912], ["Si", 0.6144, 0.2009, 0.6426], ["O", 0.6067, 0.0558, 0.0506]]}, "run_times": ["r²SCAN and HSE06 on the channel's crystal in our DFT code (8 atoms): 44 s on 16 vCPUs (Intel Xeon).", "melt, quench and vibrations of the glass with PET-MAD, 6 runs (115 atoms): 2,351 to 2,452 s each on 4 vCPUs (AMD EPYC).", "r²SCAN relaxation of the glass in our DFT code, 6 runs (115 atoms): 103 to 440 s each on 16 vCPUs (AMD EPYC).", "levels of the glass in our DFT code, once with HSE06 and twice with dielectric-dependent PBE0, 6 runs (115 atoms): 226 to 365 s each on 16 vCPUs (AMD EPYC).", "melt and quench of the insulator on the channel with PET-MAD, 10 runs (237 atoms): 557 to 1,557 s each on 16 vCPUs (AMD EPYC, Intel Xeon).", "r²SCAN relaxation of the stack in our DFT code, 10 runs (237 atoms): 223 to 497 s each on 16 vCPUs (AMD EPYC, Intel Xeon)."]}